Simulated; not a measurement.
{"formula": "VCoCuAl", "space_group": "F-43m", "property": "magnetic ground state among collinear orders", "method": {"name": "r²SCAN", "program": "dft", "known_error": "On metals of V to Ni other than oxides and halides in our tests, it told rightly whether a magnet has a net moment or is an antiferromagnet in 82 of 96, made strong magnets' net moments 14% too large on average, and gave moments to 13 of 22 that have no magnetic order. Its competing phases and elements may have used any of our builds. Put on one zero, their energies agreed within 0.13 meV per atom in nine of ten, but about one magnetic run in fifty ended in another state."}, "notes": ["The moments are spins alone, and a site's is that within a sphere whose radius is about 0.4 of its atom's shortest bond.", "r²SCAN puts the magnetic metals Cr, Fe and Co too low in energy beside many of their compounds, so one that has been made can seem unstable, most of all where that element is among its competing phases.", "Plain r²SCAN's moments in the antiferromagnetic metals that we tested were about right where the measured ones are large, but 1 to 2 μB too high where those are about 2 μB or less. Plain r²SCAN also gives moments, small or large, to many metals that have no magnetic order."], "caution": "Some of these results are doubtful; see the notes after them.", "values": {"magnetic_order": "antiferromagnetic", "kind_of_order_is_decided_in_this_method": true, "net_moment_μB_per_formula_unit": 0.0, "site_moments_μB": {"V": [0.16, -0.16], "Co": [1.03, -1.03]}, "list_of_orders": [{"order": "spins opposed in half of the Co–Co pairs at 4.11 Å (no moment on V)", "energy_meV_per_magnetic_atom": -7.5}, {"order": "Co opposed to V (spins opposed in all of the Co–V pairs at 2.51 Å and none of the Co–Co pairs at 4.11 Å) (0.8 μB on V and 1.3 μB on Co)", "energy_meV_per_magnetic_atom": 0}, {"order": "spins opposed in 2/3 of the Co–Co pairs at 4.11 Å (no moment on V)", "energy_meV_per_magnetic_atom": 32}]}, "structure": {"cell": {"a": 5.789}, "sites": [["V", "4a", 0, 0, 0], ["Co", "4c", 0.25, 0.25, 0.25], ["Cu", "4d", 0.75, 0.75, 0.75], ["Al", "4b", 0.5, 0.5, 0.5]], "relaxed_in": "r²SCAN", "starting_structure": "a calculated one from the Alexandria database"}, "ground_state": {"method": "r²SCAN", "program": "dft", "energy_above_hull_meV_per_atom": 115}, "notes_on_the_results": {"notes": ["By their coarse meshes of k-points, the list's energies can be several meV off.", "Spins are opposed in half of the Co–Co pairs at 4.09 Å and in all at 5.79 Å. The spins form alternating (111) layers, 3.3 Å apart.", "This is the lowest state found from eight collinear starts. The list's distances and energies, per Co, are from rougher runs with fewer k-points, on the structure relaxed from parallel spins. The order that ends lowest has 1/4 of Co–V at 2.51 Å and half of Co–Co at 4.11 Å opposed. With the two compared states relaxed and with the full k-points, this state lies 16.2 meV per Co below the state that parallel spins led to. Some spins of a parallel start turned over by themselves, so there is no relaxed parallel state to compare with. The list leaves out the state without moments, which lies at +37.", "In its magnetic order, a distortion strains the crystal by up to 0.3% and shifts atoms by up to 0.01 Å, which is averaged out in the structure that is given."]}}